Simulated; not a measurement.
{"formula": "Eu", "space_group": "Im-3m", "property": "relaxed structure and ground state", "method": {"name": "optB86b-vdW", "program": "VASP 6.6.1", "in_general": "The crystal is relaxed with density functional theory in VASP, a plane-wave PAW code, using optB86b-vdW, a nonlocal van der Waals functional, with spin. DFT starts from a learned potential's guess (PET-MAD or PET-OMat) where that lies near the starting structure, and from the starting structure too where the guess goes far. A few collinear magnetic orders are tried wherever a moment survives, and the relaxation keeps the starting symmetry unless such an order lowers it. All this is at 0 K, for perfectly ordered crystals, without zero-point energy, spin–orbit coupling or a Hubbard U. VASP gives the energies, forces and stresses, and our own optimiser moves the atoms and the cell, with the stress corrected for the finite cutoff."}, "notes": ["Eu's 4f electrons are in the valence. Functionals often place such levels poorly, and we haven't tested optB86b-vdW on them."], "caution": "Some of these results are doubtful; see the notes after them.", "structure": {"cell": {"a": 4.262}, "sites": [["Eu", "2a", 0, 0, 0]], "relaxed_in": "optB86b-vdW", "starting_structure": "a measured one from the Crystallography Open Database", "before_relaxation": {"space_group": "Im-3m", "cell": {"a": 4.551}, "sites": [["Eu", "2a", 0, 0, 0]]}}, "values": {"volume_Å3_per_atom": 38.71, "density_g_per_cm3": 6.52, "formation_energy_eV_per_atom": 0.0, "band_gap_eV": 0.0, "magnetic_order": "antiferromagnetic", "net_spin_moment_μB_per_formula_unit": 0.0, "largest_atomic_spin_moment_μB": 7.03}, "measured": ["Measured at 5 K: a = 4.551 Å (Wyckoff, Crystal Structures, volume 1, 1963; COD 9008534). The relaxed volume is 17.9% smaller."], "notes_on_the_results": {"notes": ["Relaxed Eu: space group Im-3m, 1 atom in the primitive cell, 38.71 Å³ per atom, 6.52 g/cm³", "Neighbours: Eu has 14 Eu (8 at 3.69 and 6 at 4.26 Å).", "Formation energy: 0.000 eV per atom, from bcc Eu (space group Im-3m, antiferromagnetic in optB86b-vdW).", "Magnetism: antiferromagnetic, with no net moment. Spins are opposed in 1/4 of the Eu–Eu pairs at 3.69 Å and in 1/3 at 4.26 Å. The spins form (110) layers 3.0 Å apart, two up and two down. The moments within atomic spheres, whose radii are about 0.4 of each atom's shortest bond and so grow with it, are Eu ±7.03 μB.", "This is the lowest state found from six collinear starts. On the structure relaxed from parallel spins, rougher runs with fewer k-points give the states these energies in meV per Eu, by the share of Eu–Eu pairs that are opposed: this order (1/4 at 3.69 Å and 1/3 at 4.26 Å), −14.1; parallel, 0; half at 3.69 Å and 2/3 at 4.26 Å, +11.2; 3/4 at 3.69 Å and 1/3 at 4.26 Å, +23; all at 3.69 Å and none at 4.26 Å, +47. With each relaxed and with the full k-points, this state lies 15.0 meV per Eu below parallel spins. The list leaves out further states, from +23 up.", "By our own fit to the orders' energies, the couplings compete. So a non-collinear order, which this search leaves out, may be lower.", "This order strains the crystal by up to 1.1% and shifts atoms by up to 0.02 Å, which is averaged out in the structure above.", "Band gap (optB86b-vdW): none, so it is a metal. The density of states at the Fermi level, averaged over about 0.1 eV, is 1.20 per eV per atom."], "on_the_method": {"caveats": ["By our own fit to the orders' energies, the couplings compete. So a non-collinear order, which this search leaves out, may be lower."]}}, "run_times": {"this_calculation": ["The learned potential PET-OMat, first guess at the structure, which DFT may not use (1 atom): 11 s on 4 vCPUs (AMD EPYC).", "VASP, optB86b-vdW single point, 10 runs (spin-polarised, light settings): from 16 s (1 atom, 5×5×5 k-mesh) to 2.7 min (4 atoms, 432 k-points) on 16 vCPUs, summing to 13 min.", "The learned potential PET-OMat, finite-difference Hessian to precondition DFT's relaxation, 6 runs: from 8 s to 12 s (both of those: 2 atoms) on 4 vCPUs (AMD EPYC), summing to 59 s.", "VASP, optB86b-vdW relaxation, 7 runs (spin-polarised): from 1.8 min (1 atom, 15×15×15 k-mesh, 3 steps) to 59 min (4 atoms, 1,024 k-points, 8 steps) on 16 vCPUs, summing to 86 min.", "VASP, optB86b-vdW single point with band energies (4 atoms, 1,024 k-points, bands at 146 k-points, spin-polarised): 9.6 min on 16 vCPUs (AMD EPYC).", "Together these used 29 vCPU-hours."]}}